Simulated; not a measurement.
{"subject": "Segregation of C as an interstitial to the Σ5 (310)[001] symmetric tilt boundary of RuAl (CsCl type)", "series": ["Guests as interstitials at the Σ5 (310)[001] symmetric tilt boundary of RuAl (CsCl type), in which the guest changes", "C as an interstitial at the grain boundaries of RuAl (CsCl type), in which the boundary changes"], "method": "Plane-wave PAW r²SCAN, at a cutoff of 450 eV, with no spin–orbit coupling, zero-point energy or entropy. The periodic cell has 156 sites and one guest for every 0.84 nm² of the boundary, 8.9 Å from its images. Its size is fixed, and its second boundary, whose atoms are held, is 12.5 Å away. The learned potential PET-MAD proposed forms at the boundary from 66 starts. r²SCAN relaxed 6 of those forms, mostly the likeliest to be lowest. The perfect crystal, in a cell of 128 sites, was searched likewise. Throughout, the perfect crystal included, the guest is an added atom. It may prefer another sort of site, which isn't compared here. A guest beside a vacancy wasn't tried, and a large one may lie lower there. Relaxations ran to 0.015 eV/Å, looser than the program's default, on 4 k-points with a Gaussian smearing of 0.25 eV. Each energy is a single point on 26 k-points, at a smearing of 0.15 eV, with a search for lower electronic states, extrapolated to no smearing. In those the program solves a few k-points and interpolates to the rest, which isn't its default, and the search's trials take a coarser mesh. The other cells' meshes are about as dense. The other methods are such single points on r²SCAN's lowest structures, scaled to their own volume of RuAl: PBEsol (390 eV, lengths × 0.9975) and RPBE (390 eV, lengths × 1.0131). Neighbours are an element's atoms up to 1.25 times as far as its nearest. A segregation energy is a form's energy less that of the guest's lowest form in the perfect crystal, so a negative one means that the boundary binds it. Whether the guest would dissolve or precipitate isn't tested.", "known_errors": "In our tests on 6 cases in conducting compounds, twice the area moved the lowest segregation energy by 0.03 eV on average (3% of the mean size, and at most 0.05 eV), and the change in the work of separation by 0.02 eV on average (2% of the mean size, and at most 0.03 eV). Harder searches on other potentials found a form over 0.05 eV lower, in the bulk or at the boundary, in 1 of 20 random cases, and on the faces in 1 of 20. The wider cells were of NiAl, RuAl and TiN, the searches were in those, ZrN and TaN, and neither had a silicide or an antisite. An added guest in a conducting compound has many forms. ", "lab_check": "Too few measurements could be compared to pass or fail our segregation energies in conducting compounds. Against the only one, a loosely measured free energy in NiAl, r²SCAN bound the guest too strongly, by 438% of the measured size.", "clean_boundary": {"method": "r²SCAN", "crystal": "CsCl type", "sigma": 5, "disorientation_deg": 36.87, "energy_J_m2": 1.424, "excess_volume_A": 0.25, "work_of_separation_J_m2": 3.66, "roomiest_hole_radius_A": 2.05, "roomiest_hole_radius_in_the_bulk_A": 1.67, "repeat_in_coincidence_cells": 1, "found_by": "A search of 759 trials on interatomic potentials, ranked by the learned PET-MAD, varied the grains' slide, the boundary's number of atoms and its repeat, at the crystal's composition. r²SCAN relaxed the lowest candidates, and this is the lowest of those that ended soundly, or the simplest that ties with it."}, "in_the_perfect_crystal": [{"form": "interstitial", "r²SCAN": {"nearest_site_of_the_clean_cell_A": 1.49, "guest_to_neighbours_A": {"Al": [1.93, 1.93], "Ru": [2.02, 2.02, 2.02, 2.02]}, "guest_Voronoi_volume_A3": 7.9, "largest_move_of_the_host_A": 0.44, "guest_Bader_charge_e": -1.61}}, {"form": "interstitial", "r²SCAN": {"nearest_site_of_the_clean_cell_A": 1.49, "guest_to_neighbours_A": {"Ru": [1.78, 1.78], "Al": [2.2, 2.2, 2.2, 2.2]}, "guest_Voronoi_volume_A3": 8.6, "largest_move_of_the_host_A": 0.29, "guest_Bader_charge_e": -1.57, "above_the_lowest_eV": 1.33}}], "at_the_boundary": [{"form": "interstitial, on the plane", "such_places_per_nm2": 3.55, "r²SCAN": {"nearest_site_of_the_clean_cell_A": 1.52, "guest_to_neighbours_A": {"Ru": [1.96, 1.96, 1.99, 2.08], "Al": [2.44, 2.44]}, "guest_Voronoi_volume_A3": 10.3, "largest_move_of_the_host_A": 0.49, "guest_Bader_charge_e": -0.85, "segregation_energy_eV": -0.82}}, {"form": "interstitial, 0.7 Å from the plane", "such_places_per_nm2": 3.55, "r²SCAN": {"nearest_site_of_the_clean_cell_A": 1.4, "guest_to_neighbours_A": {"Ru": [1.93, 2.03, 2.03, 2.07], "Al": [2.17, 2.44]}, "guest_Voronoi_volume_A3": 9.3, "largest_move_of_the_host_A": 0.79, "guest_Bader_charge_e": -1.09, "segregation_energy_eV": -0.59}}, {"form": "interstitial, 0.2 Å from the plane", "such_places_per_nm2": 3.55, "r²SCAN": {"nearest_site_of_the_clean_cell_A": 1.85, "guest_to_neighbours_A": {"Ru": [1.97, 1.97, 2.01, 2.03], "Al": [2.26, 2.27, 2.82]}, "guest_Voronoi_volume_A3": 9.3, "largest_move_of_the_host_A": 0.27, "guest_Bader_charge_e": -1.1, "segregation_energy_eV": -0.46}}, {"form": "interstitial, 1.4 Å from the plane", "such_places_per_nm2": 3.55, "r²SCAN": {"nearest_site_of_the_clean_cell_A": 1.91, "guest_to_neighbours_A": {"Ru": [1.97, 1.97, 2.09, 2.1], "Al": [2.12, 2.12]}, "guest_Voronoi_volume_A3": 9.3, "largest_move_of_the_host_A": 0.19, "guest_Bader_charge_e": -1.2, "segregation_energy_eV": -0.44}}, {"form": "interstitial, 4.0 Å from the plane", "such_places_per_nm2": 3.55, "r²SCAN": {"nearest_site_of_the_clean_cell_A": 1.41, "guest_to_neighbours_A": {"Al": [1.96, 2.0], "Ru": [1.98, 1.98, 2.06, 2.06]}, "guest_Voronoi_volume_A3": 8.1, "largest_move_of_the_host_A": 0.59, "guest_Bader_charge_e": -1.54, "segregation_energy_eV": 0.14}}], "lowest_form": {"segregation_energy_eV": {"r²SCAN": -0.82, "PBEsol": -0.85, "RPBE": -0.8}, "agreement": "The methods agree on the sign. In r²SCAN, PBEsol and RPBE the boundary binds the guest. They span 0.05 eV, or 6% of the largest."}, "cohesion": {"method": "The cell is parted at the weakest cut that was found for the clean boundary (others may be as weak) by 13 Å of vacuum, with a dipole correction, and relaxed. The change in the work of separation is the guest's energy on the faces less that in its lowest form at the boundary (Rice and Wang's measure), so a positive one strengthens it and a negative one embrittles it. This is ideal brittle parting, with no plasticity, and it matters only as far as the guest gathers there. r²SCAN relaxed 4 of the potential's forms on the faces.", "lab_check": "Too few measurements could be compared to pass or fail our changes to cohesion in conducting compounds. r²SCAN had the right sign for 0 of 2 guests that mechanical tests find to strengthen NiAl's boundaries, or for 2 of 2 with the guest left where the cut finds it. No other compound was checked.", "doubts": ["Some of these results are doubtful; see the notes after them."], "with_the_guest_in_its_lowest_form_on_or_just_under_either_face": {"form": "added, in the outermost plane of a face that ends in Ru", "r²SCAN": {"guest_to_neighbours_A": {"Ru": [1.9, 1.93, 2.02, 2.12]}, "largest_move_of_the_host_A": 0.84, "guest_Bader_charge_e": -0.73, "change_in_work_function_eV": 0.22, "segregation_energy_eV": -1.29}, "change_in_work_of_separation_eV_per_guest": {"r²SCAN": -0.47, "PBEsol": -0.72, "RPBE": -0.76}, "at_this_coverage": {"r²SCAN": {"J_m2": -0.09, "percent_of_the_clean_work": -2.4}}, "agreement": "The methods agree on the sign. In r²SCAN, PBEsol and RPBE it lowers the work of separation of the boundary. They span 0.29 eV, or 38% of the largest."}, "with_the_guest_left_where_that_cut_finds_it": {"form": "added, 0.2 Å beyond the outermost plane of a face that ends in Ru", "r²SCAN": {"guest_to_neighbours_A": {"Ru": [1.88, 1.88, 2.0, 2.17]}, "largest_move_of_the_host_A": 0.39, "guest_Bader_charge_e": -0.75, "change_in_work_function_eV": 0.32, "segregation_energy_eV": -1.22}, "change_in_work_of_separation_eV_per_guest": {"r²SCAN": -0.4, "PBEsol": -0.68, "RPBE": -0.7}, "at_this_coverage": {"r²SCAN": {"J_m2": -0.08, "percent_of_the_clean_work": -2.1}}, "agreement": "The methods agree on the sign. In r²SCAN, PBEsol and RPBE it lowers the work of this parting, which isn't the easiest. They span 0.30 eV, or 43% of the largest."}, "notes_on_the_results": {"doubts": ["In r²SCAN, PBEsol and RPBE, on the faces, the cell without the guest is magnetic, and the guest can change its moments."]}}, "structure": {"about": "The lowest form at the boundary, relaxed in r²SCAN, in Å, from the guest outwards. The boundary is normal to z.", "cell": [[8.949, 0.0, 0.0], [0.0, 9.433, 0.0], [0.0, 0.0, 25.033]], "atoms": "C 0.00 0.00 0.00; Ru 1.69 0.90 -0.42; Ru -1.69 0.90 -0.42; Ru 0.00 -1.87 0.67; Ru 0.00 1.22 1.69; Al -1.49 -1.28 -1.45; Al 1.49 -1.28 -1.45; Ru 0.00 -0.07 -3.14; Al -1.52 -0.56 2.69; Al 1.53 -0.56 2.69; Ru -3.02 -1.48 0.65; Ru 3.02 -1.48 0.65; Al -1.49 1.93 -2.57; Al 1.50 1.93 -2.57; Al -1.49 3.13 0.88; Al 1.50 3.13 0.87; Ru -2.99 1.29 1.77; Ru 3.00 1.29 1.77; Ru 0.00 3.55 -1.19; Ru 0.00 -3.02 -2.29; Al -1.60 -3.23 2.04; Al 1.60 -3.23 2.04; Al -1.49 -3.86 -0.50; Al 1.49 -3.86 -0.50; Ru -2.97 -0.08 -3.13; Ru 2.98 -0.08 -3.13; Ru 0.00 -2.33 3.71; Ru 0.00 0.51 4.50; Ru -4.47 0.77 -0.27; Al -1.48 2.42 3.64; Al 1.48 2.41 3.64; Ru -2.98 3.56 -1.17; Ru 2.98 3.56 -1.17; Ru -2.98 -3.03 -2.31; Ru 2.98 -3.03 -2.31; Al -1.49 -1.97 -4.18; Al 1.49 -1.97 -4.18; Al -4.47 -1.29 -1.49; Ru 0.00 4.28 2.53; Ru 0.00 2.76 -4.30; Al -4.47 -0.53 2.69; Ru -3.00 -2.31 3.77; Ru 3.00 -2.31 3.77; Al -1.50 0.80 -5.11; Al 1.50 0.80 -5.11; Al -4.47 1.88 -2.47; Ru -2.98 0.51 4.54; Ru 2.98 0.51 4.54; Al -4.47 3.15 0.86; Al -1.49 4.55 -3.21; Al 1.49 4.55 -3.21; Ru -3.00 4.24 2.59; Ru 3.00 4.24 2.59; Al -4.47 -3.20 2.02; Ru -3.00 2.76 -4.28; Ru 3.00 2.76 -4.28; Al -4.47 -3.85 -0.52; Al -1.48 -1.31 5.59; Al 1.48 -1.31 5.59; Ru 0.00 -1.05 -6.05; Al -4.47 2.41 3.67; Ru 0.00 -3.89 -5.09; Al -1.49 -4.24 4.58; Al 1.49 -4.24 4.58; Al -4.47 -1.96 -4.18; Ru 0.00 3.36 5.51; Al -1.48 1.45 6.41; Al 1.48 1.45 6.41; Al -4.47 0.80 -5.10; Ru -2.98 -1.05 -6.06; Ru 2.98 -1.05 -6.06; Ru -2.98 -3.89 -5.09; Ru 2.98 -3.89 -5.09; Ru -2.98 3.36 5.53; Ru 2.98 3.36 5.53; Al -4.47 4.54 -3.19; Ru 0.00 1.77 -7.01; Ru 0.00 -3.23 6.47; Al -4.47 -1.30 5.62; Al -1.50 3.71 -6.14; Al 1.50 3.71 -6.14; Ru 0.00 -0.37 7.45; Al -4.47 -4.26 4.60; Al 1.49 -2.98 -6.94; Al -1.49 -2.98 -6.94; Ru 2.99 1.77 -7.01; Ru -2.99 1.77 -7.01; Ru 2.98 -3.23 6.48; Ru -2.98 -3.23 6.48; Al 4.47 1.45 6.42; Ru 2.98 -0.37 7.45; Ru -2.98 -0.36 7.45; Al 1.49 -0.08 -7.95; Al -1.49 -0.08 -7.95; Al -4.47 3.71 -6.15; Ru 0.00 2.45 8.28; Al 1.49 4.37 7.43; Al -1.49 4.37 7.43; Al 1.49 -2.28 8.34; Al -1.49 -2.28 8.34; Al 4.47 -2.98 -6.95; Ru 0.00 -2.01 -8.80; Al 4.47 -0.08 -7.95; Ru 2.98 2.44 8.28; Ru -2.98 2.44 8.28; Ru 0.00 4.61 -8.01; Al 1.49 2.69 -8.87; Al -1.49 2.69 -8.87; Al 1.49 0.68 9.33; Al -1.49 0.68 9.33; Ru 2.98 -2.02 -8.80; Ru -2.98 -2.01 -8.80; Al 4.47 4.37 7.43; Ru 2.98 4.61 -8.02; Ru -2.98 4.61 -8.02; Al 4.47 -2.28 8.34; Ru 0.00 0.83 -9.95; Ru 0.00 -4.14 9.39; Ru 0.00 -1.19 10.22; Al 4.47 2.69 -8.87; Al 4.47 0.67 9.33; Ru 2.98 0.83 -9.95; Ru -2.98 0.83 -9.95; Al 1.49 -3.81 -9.87; Al -1.49 -3.81 -9.87; Ru 2.98 -4.14 9.39; Ru -2.98 -4.14 9.39; Al 1.49 3.34 10.05; Al -1.49 3.34 10.05; Al 1.49 -1.15 -10.53; Al -1.49 -1.15 -10.53; Ru 2.98 -1.19 10.22; Ru -2.98 -1.19 10.22; Ru 0.00 3.79 -10.80; Al 4.47 -3.80 -9.87; Al 4.47 3.34 10.04; Al 4.47 -1.15 -10.53; Ru 0.00 1.69 11.38; Al 1.49 -2.94 11.04; Al -1.49 -2.94 11.04; Ru 2.98 3.79 -10.80; Ru -2.98 3.79 -10.80; Ru 2.98 1.69 11.38; Ru -2.98 1.69 11.38; Al 1.49 1.97 -11.63; Al -1.49 1.97 -11.63; Al 1.49 -0.35 11.98; Al -1.49 -0.35 11.98; Ru 0.00 -2.88 -11.88; Al 4.47 -2.94 11.04; Ru 2.98 -2.88 -11.88; Ru -2.98 -2.88 -11.88; Al 4.47 1.97 -11.63; Al 4.47 -0.35 11.98; Ru 1.49 4.41 12.24; Ru -1.49 4.41 12.24; Ru 4.47 4.41 12.24"}, "run_times": ["relaxations with the learned potential PET-MAD, which propose the guest's sites, 4 runs (128 to 156 atoms): 138 to 300 s each on 16 vCPUs (AMD EPYC).", "r²SCAN relaxation, 14 runs (128 to 157 atoms): 93 to 427 s each on 8 vCPUs (AMD EPYC).", "r²SCAN single point, with a search for lower electronic states, in the DFT code (128 atoms): 162 s on 16 vCPUs (AMD EPYC).", "r²SCAN single point, with a search for lower electronic states, in the DFT code, 4 runs (129 to 157 atoms): 32 to 286 s each on one H100.", "PBEsol stresses of the perfect crystal, for its lattice, in the DFT code (2 atoms): 5 s on 16 vCPUs (AMD EPYC).", "PBEsol single point, with a search for lower electronic states, in the DFT code, 3 runs (129 to 157 atoms): 22 to 111 s each on one H200.", "PBEsol single point, with a search for lower electronic states, in the DFT code, 4 runs (128 to 157 atoms): 19 to 46 s each on one H100.", "RPBE stresses of the perfect crystal, for its lattice, in the DFT code (2 atoms): 5 s on 16 vCPUs (AMD EPYC).", "RPBE single point, with a search for lower electronic states, in the DFT code, 2 runs (129 to 157 atoms): 21 to 53 s each on one H200.", "RPBE single point, with a search for lower electronic states, in the DFT code, 5 runs (128 to 157 atoms): 21 to 69 s each on one H100.", "r²SCAN single point, with a search for lower electronic states, in the DFT code, 7 runs (156 to 157 atoms): 41 to 248 s each on one H200.", "r²SCAN relaxation, in which at least one calculation stopped for want of memory: 240 s on 8 vCPUs (AMD EPYC).", "r²SCAN relaxation (156 atoms): 448 s on 16 vCPUs (AMD EPYC).", "r²SCAN relaxation, 3 runs (156 to 157 atoms): 24 to 58 s each on one H200.", "r²SCAN relaxation, 3 runs (156 to 157 atoms): 27 to 70 s each on one H100.", "r²SCAN single point, with a search for lower electronic states, in the DFT code (156 atoms): 3,758 s on 32 vCPUs (AMD EPYC)."]}